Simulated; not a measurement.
{"formula": "Y3Rh2Si3", "space_group": "Cmcm", "property": "plasma frequency and Fermi velocity", "method": {"name": "r²SCAN", "program": "The DFT code and BoltzTraP2 26.3.1", "known_error": "In our tests on 28 metals, its plasma frequencies missed the measured ones by 13% in the median and were mostly too high, most of all in the magnets Fe and FeSn, at 1.7 and 2.6 times the measured."}, "notes": ["BoltzTraP2 interpolated the bands from 350 irreducible k-points. The sums over the Fermi surface are at 300 K, without spin–orbit coupling. The plasma frequency is Drude's, unscreened. All electrons are taken to have one mean free path λ, which isn't calculated. Correlations that make electrons heavier are left out."], "structure": {"cell": {"a": 4.177, "b": 10.655, "c": 13.749}, "sites": [["Y", "4c", 0, 0.1445, 0.25], ["Y", "8f", 0, 0.4203, 0.1136], ["Rh", "8f", 0, 0.2854, 0.5794], ["Si", "4c", 0, 0.8361, 0.25], ["Si", "8f", 0, 0.1117, 0.0396]], "relaxed_in": "r²SCAN", "starting_structure": "a calculated one from the Materials Project"}, "values": {"plasma_frequency_eV": 2.27, "rms_fermi_velocity_1e5_m_per_s": 2.79, "resistivity_times_mean_free_path_1e-16_ohm_m2": 28.4, "lowest_plasma_frequency_eV": 1.86, "highest_plasma_frequency_eV": 2.8, "resistivity_times_mean_free_path_along_best_axis_1e-16_ohm_m2": 19.8, "resistivity_times_mean_free_path_along_worst_axis_1e-16_ohm_m2": 39.5}, "ground_state": {"method": "r²SCAN", "program": "dft", "energy_above_hull_meV_per_atom": 5, "magnetic_order": "none"}, "notes_on_the_results": {"notes": ["The plasma frequency is 2.80 eV along a, 2.06 along b and 1.86 along c, with a root mean square of 2.27.", "The resistivity times λ is 19.8 × 10⁻¹⁶ Ω m² along a, 33.4 along b and 39.5 along c, with a harmonic mean of 28.4."]}, "run_times": {"this_property": ["r²SCAN single point with band energies, 5 runs (16 atoms, 180 k-points): from 12 s (bands at 60 k-points) to 28 s (bands at 320 k-points) on 16 vCPUs (AMD EPYC), summing to 1.8 min.", "BoltzTraP2, band interpolation and Boltzmann transport, 3 runs (16 atoms, 10 bands): from 3 s (60 irreducible k-points) to 5 s (350 irreducible k-points) on 4 vCPUs (AMD EPYC), summing to 11 s.", "Together these used 29 vCPU-minutes."]}}